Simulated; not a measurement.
{"formula": "Y(SeO4)F", "space_group": "C2/m", "property": "relaxed structure and formation energy", "method": {"name": "r²SCAN", "program": "dft", "known_error": "On oxides and halides in our tests, it missed measured formation enthalpies by 0.07 eV per atom and volumes by 1% on average. Its competing phases and elements may have used any of our builds. Put on one zero, their energies agreed within 0.13 meV per atom in nine of ten, but about one magnetic run in fifty ended in another state."}, "notes": ["A learned potential took the relaxation's first steps, and DFT finished it. No distortion of lower symmetry was looked for, except any that an order of spins or orbitals brings, so the crystal may be unstable against one.", "The hull is built from a list of measured and predicted phases of these elements, in the same method. Most of those were relaxed by a learned potential and then loosely by DFT, which in a few left the potential's cell as it was.", "In our tests the cohesive energies of 22 transition metals missed by 0.4 eV per atom on average, and a compound carries its elements' errors in proportion.", "A label such as O1 counts that element's sites, in the structure's order.", "The formation energy is relative to hcp Y (ferromagnetic in r²SCAN, unlike the real metal; the moments lower that metal by about 40 meV per Y atom), trigonal Se, O₂ molecules and F₂ molecules.", "Our list of phases has no other structure of this formula, so none was compared.", "The gap in r²SCAN is typically 20 to 30% too narrow, by our tests."], "structure": {"cell": {"a": 9.065, "b": 7.114, "c": 6.657, "beta": 106.1}, "sites": [["Y", "4i", 0.2053, 0, 0.1199], ["Se", "4i", 0.35, 0, 0.7188], ["O", "4i", 0.2392, 0, 0.4824], ["O", "4i", 0.469, 0, 0.2686], ["O", "8j", 0.1922, 0.3228, 0.1438], ["F", "4i", 0.0226, 0, 0.8258]], "relaxed_in": "r²SCAN", "before_relaxation": {"source": "a calculated one from the Alexandria database", "space_group": "C2/m", "cell": {"a": 9.197, "b": 7.201, "c": 6.755, "beta": 106.2}, "sites": [["Y", "4i", 0.2052, 0, 0.1185], ["Se", "4i", 0.3498, 0, 0.7193], ["O", "4i", 0.2402, 0, 0.4812], ["O", "4i", 0.4686, 0, 0.2663], ["O", "8j", 0.1944, 0.3227, 0.1433], ["F", "4i", 0.0209, 0, 0.8263]]}}, "values": {"formation_energy_eV_per_atom": -2.253, "energy_above_hull_meV_per_atom": 0, "cohesive_energy_eV_per_atom": 4.95, "band_gap_eV": 5.06, "gap_is_direct": false, "least_direct_gap_eV": 5.08, "density_g_per_cm3": 4.04, "volume_Å3_per_atom": 14.73, "magnetic_order": "none", "dimensions_of_bonding": 3, "is_polar": false, "nearest_neighbours_Å": {"Se–O": 1.62, "Y–F": 2.19}, "neighbours": {"Y": "2 F at 2.19 Å and 6 O at 2.31 to 2.54 Å", "Se": "4 O (2 at 1.62 and 2 at 1.66 Å) [SeO₄ tetrahedron, angles 99 to 113°]", "O1": "1 Se at 1.62 Å and 1 Y at 2.35 Å", "O2": "1 Se at 1.62 Å and 1 Y at 2.32 Å", "O3": "1 Se at 1.66 Å and 2 Y at 2.31 and 2.54 Å", "F": "2 Y at 2.19 Å (112° apart)"}, "shortest_distances_of_other_pairs_Å": {"Y–Y": 3.62}, "lowest_mixture_of_other_formulas": [{"formula": "Y2(SeO4)3", "space_group": "Pbcn", "share_of_atoms": 0.809, "formation_energy_eV_per_atom": -1.723, "structure_is_from": "the Materials Project"}, {"formula": "YF3", "space_group": "Pnma", "share_of_atoms": 0.191, "formation_energy_eV_per_atom": -4.486, "structure_is_from": "the Materials Project"}], "energy_above_that_mixture_meV_per_atom": -3}, "notes_on_the_results": {"notes": ["Through its 6 O and 2 F, Y shares edges with 3 Y and 1 Se, and corners with 4 Se. Through its 4 O, Se shares an edge with 1 Y, and corners with 4 Y.", "The relaxed crystal is itself among the listed phases, one from Alexandria.", "No moments survive from a start with parallel spins.", "The band gap is indirect, from a point near k = (0.33, 0.62, −0.13) to Γ. The least direct gap lies at Γ. Here k is in the reciprocal axes of the conventional cell."]}, "run_times": {"relaxation_and_ground_state": ["The learned potential PET-MAD, first guess at the structure, which DFT may not use (14 atoms): 14 s on 4 vCPUs (AMD EPYC).", "r²SCAN single point, 2 runs (14 atoms): 14 s (48 k-points, spin-polarised) and 24 s (192 k-points) on 4 vCPUs (AMD EPYC).", "r²SCAN relaxation (14 atoms, 48 k-points, 5 steps): 7 s on 16 vCPUs (AMD EPYC).", "r²SCAN single point with band energies (14 atoms, 48 k-points, bands at 107 k-points): 8 s on 16 vCPUs (AMD EPYC).", "r²SCAN single point with band energies (14 atoms, 48 k-points, bands at 30 k-points): 12 s on 4 vCPUs (AMD EPYC).", "Together these used 8.3 vCPU-minutes."]}}